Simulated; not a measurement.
{"formula": "CuV4O11", "space_group": "Cm", "property": "a calculation that gave no result", "of": {"calculation": "magnetocrystalline anisotropy", "settings": {"functional": "r2SCAN", "self-consistent": false}}, "method": {"name": "magnetocrystalline anisotropy, for the crystal as relaxed in r²SCAN", "program": "dft"}, "notes": ["The remaining notes are on the crystal's structure and ground state.", "r²SCAN can choose the wrong magnetic order, or give one to a crystal that really has none."], "caution": "The crystal's structure or ground state is in some doubt; see the notes after the results.", "structure": {"cell": {"a": 15.098, "b": 3.519, "c": 7.192, "beta": 105.97}, "sites": [["Cu", "2a", 0, 0, 0], ["V", "2a", 0.1112, 0, 0.667], ["V", "2a", 0.3372, 0, 0.6906], ["V", "2a", 0.6725, 0, 0.3565], ["V", "2a", 0.8771, 0, 0.3373], ["O", "2a", 0.0049, 0, 0.5219], ["O", "2a", 0.0957, 0, 0.8857], ["O", "2a", 0.1893, 0, 0.4347], ["O", "2a", 0.2622, 0, 0.8146], ["O", "2a", 0.3767, 0, 0.4111], ["O", "2a", 0.4421, 0, 0.8529], ["O", "2a", 0.5734, 0, 0.1948], ["O", "2a", 0.6391, 0, 0.6125], ["O", "2a", 0.7538, 0, 0.2234], ["O", "2a", 0.828, 0, 0.601], ["O", "2a", 0.9155, 0, 0.147]], "relaxed_in": "r²SCAN", "starting_structure": "a calculated one from the Materials Project"}, "ground_state": {"method": "r²SCAN", "program": "dft", "energy_above_hull_meV_per_atom": 33, "magnetic_order": "ferromagnetic", "kind_of_order_is_decided_in_this_method": false}, "notes_on_the_results": {"notes": ["The anisotropy is not settled, since second variation couldn't be solved, and self-consistent runs alone aren't made for an order of so low a symmetry. The finest k-mesh has 80 points, with a smearing of 0.05 eV.", "The remaining notes are on the crystal's structure and ground state.", "The magnetic order is undecided, since the lowest states are too close to rank with confidence.", "Without a U, the gap in r²SCAN of a compound with moments on an open d shell can be several times too narrow."]}, "run_times": {"this_calculation": ["r²SCAN single point with force-theorem magnetic anisotropy, stopped by an error (16 atoms, 80 k-points, spin-polarised): 50 s on 16 vCPUs (AMD EPYC).", "r²SCAN single point (16 atoms, 80 k-points, spin-polarised): 70 s on 4 vCPUs (AMD EPYC).", "pymatgen, Ewald sums of magnetic dipoles: 2 s on 4 vCPUs (AMD EPYC).", "Together these used 18 vCPU-minutes."]}}